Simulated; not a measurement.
{"formula": "Rb2GeP2", "space_group": "Ibam", "property": "electric field gradients and quadrupole couplings", "method": {"name": "r²SCAN+rVV10", "program": "dft", "known_error": "In our tests on 74 crystals, 83 quadrupole couplings of various elements lay typically 10% from the measured ones, and within 25% four times in five, though small ones can be far off."}, "notes": ["The gradients are for atoms at rest. Vzz is the tensor's principal value of largest size. A coupling is the size of eQVzz/h, for the isotope's tabulated quadrupole moment Q (Stone, IAEA, INDC(NDS)-0833, 2021).", "The remaining notes are on the crystal's structure and ground state.", "The gap in r²SCAN+rVV10 is typically 20 to 30% too narrow, by our tests."], "caution": "Some of these results are doubtful; see the notes after them.", "values": {"sites": {"Rb": {"Vzz_1e21_V_per_m2": 4.72, "asymmetry": 0.75, "Vzz_axis": "along c", "isotope": "87Rb", "quadrupole_coupling_size_MHz": 15.2, "highest_NQR_line_MHz": 8.31}, "Ge": {"Vzz_1e21_V_per_m2": -1.49, "asymmetry": 0.58, "isotope": "73Ge", "quadrupole_coupling_size_MHz": 7.04, "highest_NQR_line_MHz": 1.14}, "P": {"Vzz_1e21_V_per_m2": -8.72, "asymmetry": 0.86}}}, "structure": {"cell": {"a": 7.103, "b": 13.519, "c": 6.334}, "sites": [["Rb", "8j", 0.1613, 0.3538, 0], ["Ge", "4a", 0, 0, 0.25], ["P", "8j", 0.1645, 0.0957, 0]], "relaxed_in": "r²SCAN+rVV10", "starting_structure": "a calculated one, made by putting other elements into a structure from the Materials Project or the Crystallography Open Database and relaxing it with the learned potential PET-OMat"}, "ground_state": {"method": "r²SCAN+rVV10", "program": "dft", "energy_above_hull_meV_per_atom": 0, "magnetic_order": "none"}, "notes_on_the_results": {"notes": ["Where the asymmetry is near 1, Vzz's sign and axis say little."]}, "run_times": {"this_property": ["r²SCAN+rVV10 single point with electric field gradients (10 atoms, 128 k-points): 40 s on 4 vCPUs (Intel Xeon)."]}}